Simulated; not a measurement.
{"formula": "BaSc2Bi2", "space_group": "I4/mmm", "property": "magnetic moments under pressure", "method": {"name": "r²SCAN+rVV10, from cells of slightly less and more volume with the shape and atoms relaxed, at 0 K", "program": "dft", "known_error": "In our tests of r²SCAN on three strongly magnetic metals, the net moment's fall with pressure was within 12% of the measured one in two of them, but three times too small in YFe₂, and in 29 crystals whose d ln m/d ln V was 1 or more, another meta-GGA found no magnetic order in half, and typically differed by a factor of two in the rest."}, "notes": ["The values leave out spin–orbit coupling.", "The remaining notes are on the crystal's structure and ground state.", "r²SCAN+rVV10 can give a metal moments that are too large, or that the real one lacks, and can choose the wrong order."], "values": {"log_moment_slope_with_log_volume": 0.23, "hydrostatic_bulk_modulus_GPa": 39.9}, "structure": {"cell": {"a": 4.679, "c": 14.843}, "sites": [["Ba", "2a", 0, 0, 0], ["Sc", "4d", 0, 0.5, 0.25], ["Bi", "4e", 0, 0, 0.3753]], "relaxed_in": "r²SCAN+rVV10", "starting_structure": "a calculated one from the Alexandria database"}, "ground_state": {"method": "r²SCAN+rVV10", "program": "dft", "energy_above_hull_meV_per_atom": 50, "magnetic_order": "ferromagnetic"}, "notes_on_the_results": {"notes": ["With 2% less and more volume (steps of 0.02 in ln V), and the shape and atoms relaxed, in the same magnetic order, the pressure changes by +0.84 and −0.76 GPa, which is a bulk modulus of 39.9 GPa. Each 1% of volume changes a by 0.30% and c by 0.39%.", "The integral of the spin density's size, which is 0.44 μB per atom, changes by −0.48% when squeezed and by +0.42% when stretched, so d ln m/d ln V is 0.23. The net moment changes by −0.008 and +0.007 μB per formula unit."]}, "run_times": {"this_property": ["r²SCAN+rVV10 relaxation in a fixed cell, 5 runs (5 atoms, 576 k-points, spin-polarised): from 7 s (1 step) to 22 s (3 steps) on 16 vCPUs, summing to 82 s."]}}